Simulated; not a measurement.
{"material": "amorphous Hf₀.₇Lu₀.₃O₁.₈₅ on monolayer MoSe₂", "family": "amorphous insulators on monolayer channels", "design": {"channel": "MoSe2", "host": "Hf", "guest": "Lu", "share": 0.3, "nitrogen": 0}, "what": "one cell of amorphous Hf₀.₇Lu₀.₃O₁.₈₅", "formula": "Hf24Lu10O63", "method": "Quenched from the melt with the learned potential PET-MAD, which also gave the vibrations, and relaxed with its cell in r²SCAN (our DFT code). The gap with vibrations is from one snapshot, so its difference from the gap at rest is noisy. A gap is at Γ. It passes over one filled level for every 20 anions, and up to as many empty ones that are spread over fewer than ten atoms. The optical permittivity is from r²SCAN in VASP.", "check_against_measurements": {"summary": "This method failed its check, against 20 barriers for holes by photoemission on MoS₂ and WS₂ of one or more layers. A change of insulator was 1.31 eV off (root mean square), where 0.5 was allowed and predicting no change gives 1.28. The values were 1.0 eV off, and the worst, one each of TiO₂ and ZnO, 2.5 eV. Three changes of channel on silica were 0.95 eV off, against 0.57. Six conduction edges by internal photoemission were from 0.4 eV too low to 1.4 eV too high. These figures are from before hydrogen was tethered to the anions in the melt. The channel's gap, which the barrier for electrons subtracts, is unchecked, as are the density, the permittivity and the bonds.", "properties": {}}, "caveats": ["By our own rule, a cell is partly crystallised if its cations' strongest Bragg peak is over half a perfect crystal's. Glassy ones have 0.15 to 0.4 of it, and some lie between.", "The hybrid's gaps of these glasses can miss those of real films by about 2 eV either way. Silica's is 9.9 eV against a measured 8.9 (Afanas'ev and Stesmans, 2000)."], "quench_ps": 13.8, "partly_crystallised": false, "density_g_cm3": 9.422, "optical_permittivity_zz": 4.181, "gap_ev": {"r2scan": 4.126, "hse06": 5.2, "dielectric_dependent_pbe0": 5.858, "dielectric_dependent_pbe0_with_vibrations": 5.712}, "cations": {"Hf": {"anions_around": 6.625, "median_bond_angstrom": 2.112}, "Lu": {"anions_around": 6.8, "median_bond_angstrom": 2.245}}, "largest_force_left_ev_angstrom": 0.031, "structure_from_learned_potential": {"lattice_angstrom": [[10.762, 0.0, 0.0], [0.0, 10.762, 0.0], [0.0, 0.0, 10.762]], "sites_fractional": [["Hf", 0.1318, 0.2474, 0.7765], ["O", 0.6648, 0.9577, 0.0131], ["Hf", 0.9054, 0.017, 0.5954], ["O", 0.9695, 0.7855, 0.9744], ["O", 0.8035, 0.3782, 0.4419], ["O", 0.5663, 0.3772, 0.3035], ["Hf", 0.4312, 0.5107, 0.2937], ["Hf", 0.5657, 0.0623, 0.5328], ["Hf", 0.9182, 0.7345, 0.143], ["Hf", 0.3854, 0.9179, 0.8047], ["Hf", 0.7163, 0.5517, 0.2491], ["Lu", 0.0027, 0.7408, 0.5777], ["Lu", 0.6829, 0.9222, 0.2131], ["O", 0.0663, 0.7184, 0.7708], ["O", 0.6809, 0.131, 0.1896], ["O", 0.0528, 0.1585, 0.6274], ["O", 0.4724, 0.8196, 0.1497], ["O", 0.5873, 0.5676, 0.8828], ["Hf", 0.7944, 0.2313, 0.3047], ["O", 0.885, 0.6202, 0.3088], ["O", 0.5461, 0.8372, 0.8231], ["O", 0.0852, 0.3721, 0.4279], ["O", 0.427, 0.0697, 0.9275], ["O", 0.671, 0.4635, 0.6745], ["Lu", 0.0619, 0.5536, 0.3185], ["O", 0.6029, 0.5814, 0.384], ["Hf", 0.1414, 0.2583, 0.2829], ["O", 0.2618, 0.8539, 0.9405], ["O", 0.3615, 0.688, 0.3226], ["Lu", 0.0429, 0.0, 0.2231], ["O", 0.6275, 0.1893, 0.4097], ["O", 0.3081, 0.8667, 0.4702], ["O", 0.7054, 0.9815, 0.631], ["O", 0.1168, 0.5492, 0.9352], ["O", 0.0639, 0.4102, 0.1726], ["Hf", 0.4727, 0.2136, 0.2808], ["O", 0.2914, 0.5479, 0.6862], ["O", 0.3016, 0.7865, 0.7022], ["O", 0.7967, 0.3858, 0.1953], ["O", 0.8772, 0.5688, 0.0496], ["Hf", 0.7145, 0.9471, 0.8267], ["O", 0.7207, 0.7264, 0.1597], ["O", 0.0674, 0.3987, 0.6709], ["O", 0.6435, 0.1203, 0.8317], ["Hf", 0.8926, 0.3786, 0.0303], ["O", 0.9637, 0.1887, 0.2217], ["O", 0.243, 0.9223, 0.1951], ["Hf", 0.7138, 0.317, 0.7936], ["O", 0.0895, 0.0191, 0.0337], ["O", 0.879, 0.9034, 0.2137], ["Lu", 0.0682, 0.9201, 0.8567], ["O", 0.3897, 0.4972, 0.4815], ["O", 0.7552, 0.2637, 0.9795], ["O", 0.4867, 0.2908, 0.0966], ["O", 0.0794, 0.9243, 0.6335], ["O", 0.4003, 0.0893, 0.4154], ["O", 0.3158, 0.4967, 0.1323], ["Hf", 0.2747, 0.0466, 0.0489], ["O", 0.2755, 0.2651, 0.6351], ["O", 0.3729, 0.6337, 0.953], ["O", 0.0979, 0.7029, 0.1968], ["O", 0.8863, 0.1491, 0.4531], ["Hf", 0.9174, 0.6346, 0.8619], ["O", 0.8997, 0.8749, 0.4863], ["Hf", 0.9371, 0.3059, 0.5562], ["Hf", 0.4717, 0.4589, 0.9886], ["Lu", 0.2278, 0.0424, 0.5475], ["O", 0.3218, 0.3281, 0.3254], ["Hf", 0.657, 0.6419, 0.7221], ["Lu", 0.4223, 0.211, 0.7675], ["O", 0.215, 0.0797, 0.8185], ["Hf", 0.2365, 0.6507, 0.8247], ["O", 0.0442, 0.297, 0.9378], ["Hf", 0.2244, 0.4294, 0.5569], ["O", 0.8319, 0.2318, 0.6842], ["Hf", 0.5947, 0.1508, 0.0163], ["O", 0.5776, 0.9301, 0.383], ["O", 0.8482, 0.4472, 0.8553], ["Hf", 0.3558, 0.6916, 0.5357], ["O", 0.5557, 0.5512, 0.1305], ["O", 0.8484, 0.6516, 0.6775], ["O", 0.1491, 0.6137, 0.4924], ["O", 0.291, 0.3416, 0.8814], ["O", 0.54, 0.3258, 0.8747], ["O", 0.4164, 0.0311, 0.6584], ["Lu", 0.2865, 0.7275, 0.1219], ["O", 0.7529, 0.7456, 0.8673], ["O", 0.8921, 0.9808, 0.7897], ["O", 0.2246, 0.2177, 0.1164], ["Hf", 0.1861, 0.3987, 0.0267], ["Lu", 0.6089, 0.3926, 0.5022], ["Hf", 0.4015, 0.9124, 0.3108], ["O", 0.1466, 0.0974, 0.3709], ["O", 0.5244, 0.6943, 0.6052], ["O", 0.4385, 0.0624, 0.1715], ["O", 0.5594, 0.2396, 0.6285], ["Lu", 0.5869, 0.732, 0.0061]]}, "structure_after_r2scan": {"lattice_angstrom": [[10.727, 0.108, -0.144], [0.108, 10.641, 0.09], [-0.144, 0.09, 10.875]], "sites_fractional": [["Hf", 0.1296, 0.2484, 0.7808], ["O", 0.6663, 0.9555, 0.0149], ["Hf", 0.8975, 0.0195, 0.5949], ["O", 0.9747, 0.7864, 0.9737], ["O", 0.8, 0.3861, 0.4374], ["O", 0.5681, 0.373, 0.3054], ["Hf", 0.4324, 0.5112, 0.2948], ["Hf", 0.5576, 0.0591, 0.5309], ["Hf", 0.9204, 0.7343, 0.1391], ["Hf", 0.383, 0.917, 0.8038], ["Hf", 0.7205, 0.5526, 0.2621], ["Lu", 0.9933, 0.738, 0.5769], ["Lu", 0.6831, 0.921, 0.2174], ["O", 0.0653, 0.7188, 0.7682], ["O", 0.6784, 0.1312, 0.1932], ["O", 0.0461, 0.1609, 0.6334], ["O", 0.4718, 0.814, 0.1496], ["O", 0.5961, 0.5675, 0.8891], ["Hf", 0.7911, 0.2346, 0.305], ["O", 0.8955, 0.62, 0.3115], ["O", 0.5469, 0.8364, 0.823], ["O", 0.0883, 0.3728, 0.4289], ["O", 0.4297, 0.0681, 0.9262], ["O", 0.6624, 0.4633, 0.6784], ["Lu", 0.0759, 0.559, 0.3176], ["O", 0.5986, 0.5805, 0.3868], ["Hf", 0.1438, 0.2598, 0.2854], ["O", 0.2628, 0.8528, 0.9393], ["O", 0.3568, 0.6897, 0.3216], ["Lu", 0.0425, 0.0072, 0.2088], ["O", 0.6323, 0.1815, 0.4126], ["O", 0.3077, 0.8679, 0.4693], ["O", 0.6992, 0.9806, 0.6355], ["O", 0.1219, 0.55, 0.9346], ["O", 0.0706, 0.4134, 0.1721], ["Hf", 0.4747, 0.2094, 0.2779], ["O", 0.2966, 0.5426, 0.6899], ["O", 0.2997, 0.786, 0.7013], ["O", 0.7945, 0.3905, 0.1952], ["O", 0.8861, 0.5681, 0.0491], ["Hf", 0.7148, 0.9472, 0.8272], ["O", 0.7248, 0.7248, 0.1643], ["O", 0.0652, 0.4032, 0.671], ["O", 0.647, 0.1243, 0.8331], ["Hf", 0.8967, 0.3747, 0.0392], ["O", 0.9595, 0.1978, 0.2144], ["O", 0.2425, 0.9246, 0.1892], ["Hf", 0.7175, 0.3202, 0.8012], ["O", 0.0892, 0.0248, 0.0229], ["O", 0.8822, 0.9058, 0.2094], ["Lu", 0.0677, 0.9199, 0.853], ["O", 0.3864, 0.4945, 0.4806], ["O", 0.7577, 0.2617, 0.9863], ["O", 0.4862, 0.289, 0.0948], ["O", 0.0726, 0.9241, 0.6277], ["O", 0.397, 0.0887, 0.4098], ["O", 0.3201, 0.5006, 0.129], ["Hf", 0.2768, 0.0469, 0.044], ["O", 0.2696, 0.2607, 0.6365], ["O", 0.378, 0.6337, 0.9487], ["O", 0.1015, 0.7075, 0.1937], ["O", 0.8906, 0.1543, 0.4514], ["Hf", 0.9232, 0.6322, 0.8644], ["O", 0.8819, 0.8758, 0.4904], ["Hf", 0.9363, 0.3112, 0.5555], ["Hf", 0.4797, 0.4611, 0.9925], ["Lu", 0.2214, 0.0412, 0.547], ["O", 0.3231, 0.33, 0.3183], ["Hf", 0.6562, 0.6429, 0.7269], ["Lu", 0.4228, 0.2109, 0.7668], ["O", 0.216, 0.076, 0.8171], ["Hf", 0.2385, 0.6484, 0.8215], ["O", 0.0467, 0.2978, 0.941], ["Hf", 0.2251, 0.4294, 0.5615], ["O", 0.8211, 0.2422, 0.6749], ["Hf", 0.5972, 0.1496, 0.016], ["O", 0.5754, 0.9249, 0.3824], ["O", 0.8511, 0.4451, 0.8608], ["Hf", 0.3527, 0.6918, 0.5364], ["O", 0.5623, 0.5496, 0.1348], ["O", 0.8454, 0.6472, 0.6807], ["O", 0.1491, 0.6179, 0.4966], ["O", 0.2861, 0.3344, 0.8808], ["O", 0.5403, 0.328, 0.8743], ["O", 0.4117, 0.0278, 0.6573], ["Lu", 0.2864, 0.7274, 0.1139], ["O", 0.7581, 0.7464, 0.8687], ["O", 0.8901, 0.9851, 0.7882], ["O", 0.225, 0.2127, 0.1214], ["Hf", 0.1917, 0.3954, 0.0281], ["Lu", 0.6079, 0.3877, 0.5066], ["Hf", 0.3999, 0.9065, 0.3091], ["O", 0.1414, 0.0944, 0.3681], ["O", 0.522, 0.6957, 0.6067], ["O", 0.4417, 0.0578, 0.1698], ["O", 0.545, 0.2348, 0.6199], ["Lu", 0.59, 0.7332, 0.0087]]}, "run_times": ["r²SCAN and HSE06 on the channel in our DFT code, 2 runs (3 to 12 atoms): 10 to 58 s each on 16 vCPUs (AMD EPYC).", "melt, quench and vibrations of the glass with PET-MAD, 6 runs (97 atoms): 1,562 to 2,015 s each on 4 vCPUs (AMD EPYC).", "r²SCAN relaxation of the glass in our DFT code, 6 runs (97 atoms): 125 to 621 s each on 16 vCPUs (AMD EPYC, Intel Xeon).", "levels of the glass in our DFT code, once with HSE06 and twice with dielectric-dependent PBE0, 6 runs (97 atoms): 399 to 731 s each on 16 vCPUs (AMD EPYC, Intel Xeon).", "melt and quench of the film with PET-MAD, 16 runs (126 atoms): 710 to 1,511 s each on 4 vCPUs (AMD EPYC, Intel Xeon).", "relaxation of the sheet on the film with PET-MAD and D3, 16 runs (162 atoms): 271 to 607 s each on 4 vCPUs (AMD EPYC, Intel Xeon).", "r²SCAN+rVV10 relaxation of the stack in our DFT code, 16 runs (162 atoms): 100 to 324 s each on 16 vCPUs (AMD EPYC, Intel Xeon)."]}